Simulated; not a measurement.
{"formula": "FeAgZn2", "space_group": "P4/mmm", "property": "Bader charges", "method": {"name": "r²SCAN, with Bader's analysis of the density", "program": "our DFT code", "known_error": "In our tests on over 100 crystals, our DFT code's and VASP's mean charges of an element differed by 0.01 e in the median, and by about 0.3 e at most, in perchlorates, where our DFT code's match a calculation with all the electrons."}, "notes": ["A Bader charge is not an oxidation state: in a salt it's usually smaller, and in an alloy it also counts how the atoms share the space.", "Our own script averages the atoms' charges, and gives any maximum of the density on a bond between two like atoms of a non-metal or metalloid to those atoms.", "Electrons between the atoms, as in an electride, count as an atom's unless the density has a maximum there.", "The remaining notes are on the crystal's structure and ground state.", "r²SCAN puts the magnetic metals Cr, Fe and Co too low in energy beside many of their compounds, so one that has been made can seem unstable, most of all where that element is among its competing phases.", "r²SCAN can give a metal moments that are too large, or that the real one lacks, and can choose the wrong order."], "values": {"mean_charges_e": {"Fe": 0.11, "Ag": -0.21, "Zn": 0.05}, "mean_basin_volumes_Å3": {"Fe": 12.9, "Ag": 16.8, "Zn": 13.4}}, "structure": {"cell": {"a": 2.707, "c": 7.708}, "sites": [["Fe", "1a", 0, 0, 0], ["Ag", "1b", 0, 0, 0.5], ["Zn", "2h", 0.5, 0.5, 0.232]], "relaxed_in": "r²SCAN", "starting_structure": "a calculated one from the Alexandria database"}, "ground_state": {"method": "r²SCAN", "program": "our DFT code", "energy_above_hull_meV_per_atom": 52, "magnetic_order": "antiferromagnetic"}, "run_times": {"this_property": ["Our DFT code, r²SCAN single point with Bader charges (8 atoms, 1,734 k-points, spin-polarised): 25 s on 16 vCPUs (AMD EPYC)."]}}